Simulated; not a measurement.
{"formula": "TlDyS2", "space_group": "R-3m", "property": "Seebeck coefficient against doping and temperature", "of": {"carriers": "holes"}, "method": {"name": "Boltzmann equation at a constant relaxation time, on HSE06's bands without spin–orbit coupling, as our own script fitted them to its levels and r²SCAN's", "program": "Our DFT code and BoltzTraP2 26.3.1", "known_error": "In our only tests with gaps over 1 eV in r²SCAN, on three oxides and TiCoSb, whose gaps reach 2.2 eV, it fell short of all 14 measured coefficients, typically by a third. Those tests were with spin–orbit coupling."}, "notes": ["BoltzTraP2 interpolated the bands from 228 k-points that symmetry leaves distinct, and misses further points near the edges by about 1 meV.", "Each mass is that of one parabolic band with as many holes and the same conductivity or Seebeck coefficient.", "The values without an axis are for grains of all orientations side by side.", "While one sign of carrier conducts, the coefficient depends on how the relaxation time changes with energy, and not on its length. The second set of values has scattering in proportion to the density of states, which in doped crystals missed measurements by more, nearly always falling short, and sometimes had the wrong sign.", "The highest power factor is sought among the dopings of 10¹⁷ to 10²¹ per cm³ that give the coefficient the carriers' own sign, and leave the Fermi level within 0.5 eV of the gap.", "Doping only moves the Fermi level in the static crystal's bands, which is crude at 10²¹ per cm³. Phonon drag and polarons are left out, and whether the crystal can be so doped or so heated isn't calculated.", "The remaining notes are on the crystal's structure and ground state.", "Dy is calculated as trivalent, with its 4f electrons held in the core, so their moment and levels are left out. Its PAW file is pslibrary's, regenerated with an added f projector that was set by agreement with VASP.", "The gap in r²SCAN+rVV10 is typically 20 to 30% too narrow, by our tests.", "With spin–orbit coupling a gap in r²SCAN+rVV10 is usually too narrow, so it needn't be nearer the real one than the gap without.", "The ground state's values with spin–orbit coupling are our DFT code's without it, plus the changes that VASP finds in r²SCAN, since our DFT code can't add it with our PAW files that hold 4f electrons in the core."], "caution": "Some of these results are doubtful; see the notes after them.", "structure": {"cell": {"a": 3.984, "c": 22.374}, "sites": [["Tl", "3a", 0, 0, 0], ["Dy", "3b", 0, 0, 0.5], ["S", "6c", 0, 0, 0.2333]], "relaxed_in": "r²SCAN+rVV10", "starting_structure": "a calculated one from the Materials Project"}, "values": {"net_doping_per_cm3": [1e+18, 1e+19, 1e+20, 1e+21], "seebeck_coefficient_microvolt_per_K": {"300 K": [365, 179, 54, null], "600 K": [457, 264, 102, null], "900 K": [514, 318, 144, null]}, "seebeck_coefficient_with_scattering_by_density_of_states_microvolt_per_K": {"300 K": [314, 135, 28, null], "600 K": [403, 211, 60, null], "900 K": [455, 260, 90, null]}, "seebeck_coefficient_by_axis_microvolt_per_K": {"a": {"300 K": [367, 181, 56, null], "600 K": [462, 268, 108, null], "900 K": [521, 325, 151, null]}, "c": {"300 K": [364, 178, 51, null], "600 K": [454, 260, 98, null], "900 K": [509, 313, 138, null]}}, "conductivity_over_relaxation_time_1e18_per_ohm_m_s": {"300 K": [0.085, 0.83, 7.3, null], "600 K": [0.079, 0.78, 7.1, null], "900 K": [0.074, 0.73, 6.8, null]}, "conductivity_over_relaxation_time_by_axis_1e18_per_ohm_m_s": {"a": {"300 K": [0.051, 0.5, 4.6, null], "600 K": [0.048, 0.48, 4.5, null], "900 K": [0.046, 0.46, 4.4, null]}, "c": {"300 K": [0.15, 1.5, 13, null], "600 K": [0.14, 1.4, 12, null], "900 K": [0.13, 1.3, 12, null]}}, "fermi_level_below_the_valence_band_top_eV": {"300 K": [-0.04, 0.03, 0.19, null], "600 K": [-0.15, -0.02, 0.18, null], "900 K": [-0.27, -0.09, 0.15, null]}, "conductivity_mass_in_electron_masses": {"300 K": [0.33, 0.34, 0.39, null], "600 K": [0.36, 0.36, 0.4, null], "900 K": [0.38, 0.38, 0.42, null]}, "seebeck_mass_in_electron_masses": {"300 K": [0.37, 0.37, 0.39, null], "600 K": [0.38, 0.38, 0.4, null], "900 K": [0.39, 0.39, 0.41, null]}, "highest_power_factor_over_relaxation_time_1e10_W_per_m_K2_s": {"300 K": 2.8, "600 K": 7.7, "900 K": 14}, "doping_at_that_power_factor_per_cm3": {"300 K": 2e+19, "600 K": 6e+19, "900 K": 1e+20}, "seebeck_coefficient_at_that_power_factor_microvolt_per_K": {"300 K": 136, "600 K": 136, "900 K": 132}, "gap_of_these_bands_eV": 2.05}, "ground_state": {"method": "r²SCAN+rVV10", "program": "our DFT code", "energy_above_hull_meV_per_atom": 0, "magnetic_order_without_4f_moments": "none"}, "notes_on_the_results": {"notes": ["The bands are r²SCAN's, corrected by a fit to HSE06's own levels at 58 k-points. Near the edges the fit misses a point that is left out of it by about 7 meV, on average.", "The bands have a gap of 2.05 eV, against a gap of 1.77 eV in r²SCAN. The 4f electrons of Dy are held in the core. That leaves out their moments, which would scatter the carriers, and their levels, which may lie in the gap and trap them.", "Within 0.3 eV of their top, the valence bands have maxima at the zone-boundary point k = (0, 0, 1.5) (one valley). Here k is in the reciprocal axes of the conventional cell. Near the conduction band's bottom the fit misses one of HSE06's own levels by 27 meV. Valleys with a barrier of under 15 meV between them count as one.", "These bands leave out spin–orbit coupling, which our DFT code can't give with the PAW files that we made to hold 4f in the core. It would change the coefficient wherever it splits or moves a band's edge. In VASP's r²SCAN, the bands have a gap of 1.66 eV with it, and a gap of 1.78 eV without.", "A null Seebeck coefficient at one doping is where the Fermi level would lie over 0.5 eV beyond the gap, which wasn't calculated.", "The remaining notes are on the crystal's structure and ground state.", "The ground state's band edges weren't searched for again with spin–orbit coupling, so its gap with that may be too wide."]}, "run_times": {"this_property": ["Our DFT code, r²SCAN single point, 2 runs (4 atoms): 4 s (100 k-points) and 6 s (400 k-points) on 4 vCPUs (Intel Xeon).", "Our DFT code, r²SCAN single point with band energies, 10 runs (4 atoms, 100 k-points): from 3 s (bands at 19 k-points) to 13 s (bands at 176 k-points) on 4 vCPUs, summing to 66 s.", "Gaussian-process model of a hybrid's correction to the bands, 3 runs: 1 to 2 s each on 4 vCPUs (AMD EPYC), summing to 4 s.", "Our DFT code, HSE06 single point with band energies, 2 runs (4 atoms, 50 k-points, light settings): 53 s (bands at 20 k-points) and 71 s (bands at 28 k-points) on 16 vCPUs (Intel Xeon).", "BoltzTraP2, band interpolation and Boltzmann transport (4 atoms, 3 bands, 228 irreducible k-points): 14 s on 4 vCPUs (AMD EPYC).", "BoltzTraP2, band interpolation and search for valleys (4 atoms, 3 bands, 228 irreducible k-points): 12 s on 4 vCPUs (AMD EPYC).", "Together these used 40 vCPU-minutes."]}}